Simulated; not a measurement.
{"formula": "ZnSb", "space_group": "Pbca", "property": "sound speeds, the Debye temperature, and rough estimates of the thermal conductivity", "method": {"name": "Christoffel's equation for sound, starting from the crystal as relaxed in PBEsol", "program": "dft", "run_in": "PBEsol", "by_quantity": ["Debye temperature, longitudinal speed of sound, transverse speed of sound: PBEsol, from the elastic constants"], "in_general": "The elastic constants, from strained cells in the ground state's own method, give the speeds and the Debye temperature. Cahill's model gives the conductivity of a glass, and Slack's formula a rough one for the crystal, with no scattering calculated and the anharmonicity guessed from Poisson's ratio. In our test on 51 measured crystals, with r²SCAN's elastic constants, Slack's was typically off by a factor of 2.6, either way. The ground state's own program gives the stresses. Our own scripts fit the elastic constants to them, and apply the published formulas."}, "values": {"longitudinal_sound_speed_of_a_polycrystal_in_km/s": 3.89, "shear_sound_speed_of_a_polycrystal_in_km/s": 2.2, "Debye_mean_of_the_sound_speeds_in_km/s": 2.44, "highest_sound_speed_in_any_direction_in_km/s": 4.09, "lowest_sound_speed_in_any_direction_in_km/s": 1.74, "acoustic_impedance_of_a_polycrystal_in_MRayl": 25.4, "Debye_temperature_from_the_elastic_constants_in_K": 253, "least_lattice_thermal_conductivity_at_300_K_by_Cahill's_model_in_W/(m_K)": 0.53, "lattice_thermal_conductivity_at_300_K_by_Slack's_formula_in_W/(m_K)": 2.9}, "structure": {"cell": {"a": 6.152, "b": 7.67, "c": 8.058}, "sites": [["Zn", "8c", 0.04, 0.105, 0.1268], ["Sb", "8c", 0.143, 0.5844, 0.8899]], "relaxed_in": "PBEsol", "starting_structure": "a measured one from the Crystallography Open Database"}, "notes_on_the_results": {"notes": ["Sound, from the elastic constants by the DFT code's PBEsol: in a polycrystal 3.89 km/s lengthwise and 2.20 in shear, from a bulk modulus of 56.6 GPa, a shear modulus of 31.7 GPa and a density of 6.54 g/cm³. Its acoustic impedance is 25.4 MRayl.", "The three waves' speeds in km/s are 3.88, 2.56 and 2.28 along a; 4.06, 2.28 and 1.74 along b; 3.88, 2.56 and 1.74 along c. Over all directions they range from 1.74 to 4.09.", "Debye temperature: 253 K, from a mean speed of 2.44 km/s, which is over the single crystal's directions and weights the slowest waves most.", "Cahill's model gives 0.53 W/(m K) at 300 K for the conductivity that its lattice would have as a glass, which is roughly the least that it could have.", "Slack's formula gives 2.9 W/(m K) at 300 K, for 16 atoms in the primitive cell and a Grüneisen parameter of 1.57, which is only guessed from Poisson's ratio, 0.26. No scattering of phonons was calculated."]}, "run_times": {"this_calculation": ["PBEsol relaxation in a fixed cell for the elastic constants, 6 runs (16 atoms, 891 k-points): from 1.8 min (5 steps) to 4.4 min (6 steps) on 16 vCPUs (AMD EPYC), summing to 18 min."]}}